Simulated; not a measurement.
{"property": "core-level binding energies and their shifts (XPS)", "surface": "β-Si₃N₄(0001) with 6.0 NH₂ and 6.0 NH per nm²", "species": "SiCl2 (silicon dichloride), adsorbed whole. Its Si is bonded to 1 N of the surface.", "structure_from": "r²SCAN+rVV10 in our DFT code relaxed it, after a search with a learned potential. It's the lowest structure found in which the adsorbate stays whole, but the search also met a lower product of a reaction. In that functional it lies at -1.67 eV from the clean slab and the free adsorbate.", "series": ["Core levels after adsorption of SiCl2 on the metals, nitrides and oxides that meet in selective deposition, changing the surface"], "slab": "The slab was cut from the bulk crystal, with five atomic planes. Its lowest layers are held at the bulk's places, and their cut bonds are capped with H. Its top was annealed with the learned potential PET-MAD-S 1.6, and r²SCAN+rVV10 then chose among several forms. Here its cell has 46 Si, 69 N, 45 H and 2 Cl in all, on 1.50 nm², which makes 0.67 of the added species per nm². The crystal's own narrow channels run straight through the slab, to its held back.", "definition": "A binding energy is the energy that takes one electron out of that atom's core shell, with the other electrons relaxed and the nuclei held, as in the main line of an X-ray photoelectron spectrum (XPS). It counts from the clean face's vacuum level, with the substrate's own lines held where they are on the clean face, as spectra are aligned in practice. A measured spectrum counts from the sample's Fermi level, and so lies several eV lower, so it's the distances between the lines here, the substrate's included, that compare with one. A shift is this line less the other, so that a positive one is a higher binding energy. Its initial-state part is the change in the depth of the shell's Kohn–Sham level without a hole, and its final-state part is the rest, which is negative where the hole is better screened. Satellites, multiplets and vibrations are left out.", "method": "Plane-wave PAW DFT in VASP 6.6.1, in r²SCAN, HSE06 and PBEsol, all on that one structure, with a cutoff of 450 eV, real-space projectors, Gaussian smearing of 0.05 eV, the Γ point, and the Coulomb kernel cut off across the vacuum. The PAW files are Si_GW, N_GW, H and Cl_GW. Each energy is the difference of two self-consistent total energies, with and without the hole (ΔSCF). The hole is spherical and has no spin, and the rest of the core is frozen. The runs have no spin. The electron leaves the slab. Our own classical correction turns the thin slab, with a hole in every cell, into a thick solid with one hole. It treats the hole as a charge in a layered dielectric (after Komsa and Pasquarello, Phys. Rev. Lett. 110, 095505, 2013), whose permittivity is the slab's own answer to a field in r²SCAN. With a hole the bands' fillings are held, with few or no empty bands, so VASP's warnings of too few bands and of their order are expected. The energy is minimised until a step gains under 3 meV, or for at most 16 steps (twice, if those still gain over 30), in PBEsol from the ground state's orbitals, and then in each other functional from the last one's. That aims at the state which grows out of the ground state, though where the hole pulls an empty level down, electrons can drift into it. Charges are Bader's, from critic2, and count the hole's own. They're only a rough guide to a shift, since a hole makes its atom's basin swell, and the border between two atoms of one element moves easily. So a species' gain of Bader electrons overstates what the hole draws from the slab, most of all where its atom is bonded to the surface. A bond here is a distance within about 0.4 Å of the sum of two covalent radii.", "scale": "The calculation gives only differences, so each functional is made to match one measured line of each element, which no shift depends on: Si 2p3/2 at 107.1 eV in SiH4 gas (our estimate from the 107.3 eV that Ozaki et al., 2016 give for Si 2p, which we take for the doublet's centre); Cl 2p3/2 at 207.39 eV in HCl gas (as given by Beach, 1985); N 1s at 405.52 eV in NH3 gas (as given by Jana and Herbert, 2023).", "known_errors": "Our lab check was on OH, water and small molecules on oxides, half of them on TiO₂. r²SCAN missed 14 measured shifts between two lines of one element in one sample by 0.30 eV on average, or 11% of their mean size (HSE06 by 0.31 eV and PBEsol by 0.29 eV), and by 1.1 at most, and had the right sign in 14 of the 14 of 0.2 eV or more. It missed 4 distances between lines of unlike elements by 0.34 eV on average, or 0.16% (HSE06 by 0.26 eV and PBEsol by 0.53 eV), and by 0.5 at most. That met our own marks. It had no case like this one, with such a species on this sort of substrate, so these values' errors may be larger. On the molecules by which we chose the PAW files, r²SCAN's shifts differed on average from those of all-electron PySCF, whose whole core relaxes, by 0.18 eV for Si (7%; 6 molecules; 0.11 eV in the final-state part alone), 0.09 eV for Cl (3%; 7 molecules; 0.03 eV in the final-state part alone) and 0.04 eV for N (1%; 8 molecules; 0.02 eV in the final-state part alone). In tests on a few insulators and semiconductors, a line moved by 0.03 eV on average and 0.16 at most with the holes twice as far apart, at the same coverage (21 holes, in PBEsol); by 0.03 eV on average and 0.10 at most with a thicker slab (9 holes, in PBEsol); by 0.01 eV on average and 0.08 at most with a finer k-mesh (15 holes, in PBEsol); by 0.03 eV on average and 0.13 at most with a cutoff of 600 eV and exact projectors (9 holes, in r²SCAN). Between our thin slabs of one compound, the distance of the substrate's own lines from each other varies by up to about 0.4 eV (0.7 in SrTiO₃). No shift of a surface species from a free molecule was checked against measurements, and such a one also has the error of the face's vacuum level. The lines are for this coverage, and include the field of the species in the other cells. In three PBEsol tests outside metals, a quarter of the coverage moved a line by 0.14 to 0.37 eV, or 14 to 27% of the species' change to the vacuum level. A line also depends on its structure: bonds 0.02 Å shorter moved one molecule's Hf 4f by 0.22 eV.", "substrate": {"about": "Its own lines are of a hole on one atom near the clean slab's middle, which is only 4 Å under its outermost atoms, moved by their initial-state shifts to the mean of that element's atoms there.", "binding_energy_eV": {"Si 2p3/2": {"r²SCAN": 104.67, "HSE06": 104.68, "PBEsol": 104.55}, "N 1s": {"r²SCAN": 400.42, "HSE06": 400.44, "PBEsol": 400.55}}, "standard_deviation_of_those_atoms'_levels_in_r²SCAN_eV": {"Si": 0.05, "N": 0.1}, "electronic_permittivity_in_the_slab's_middle_in_r²SCAN": 4.0, "change_of_the_vacuum_level_from_the_clean_face's_in_r²SCAN_eV": 1.27}, "lines": [{"line": "Si 2p3/2", "atom": "Si1", "which_is": "Si in SiCl2, bonded to 2 Cl, and to N of the surface", "atoms_like_it_with_itself": 1, "bond_lengths_ang": {"Cl": [2.17, 2.18], "surface N": [1.93]}, "height_over_the_clean_face's_outermost_heavy_atom_ang": 1.7, "binding_energy_eV": {"r²SCAN": 105.24, "HSE06": 105.35, "PBEsol": 105.24}, "shifts": [{"from": "the substrate's own line", "eV": {"r²SCAN": 0.57, "HSE06": 0.68, "PBEsol": 0.69}, "initial-state_part_in_r²SCAN_eV": 0.25, "final-state_part_in_r²SCAN_eV": 0.32}, {"from": "free SiCl2's Si bonded to 2 Cl", "eV": {"r²SCAN": -3.99, "HSE06": -4.07, "PBEsol": -3.99}, "initial-state_part_in_r²SCAN_eV": -2.51, "final-state_part_in_r²SCAN_eV": -1.48}], "in_r²SCAN": {"bader_charge_without_and_with_the_hole_e": [1.52, 1.42], "species'_gain_of_bader_electrons_with_the_hole": 0.37, "correction_for_the_hole's_images_already_included_eV": 2.34}}, {"line": "Cl 2p3/2", "atom": "Cl2", "which_is": "Cl in SiCl2, bonded to Si", "atoms_like_it_with_itself": 2, "bond_lengths_ang": {"Si": [2.17]}, "height_over_the_clean_face's_outermost_heavy_atom_ang": 2.5, "binding_energy_eV": {"r²SCAN": 202.67, "HSE06": 202.61, "PBEsol": 202.68}, "shifts": [{"from": "free SiCl2's Cl bonded to Si", "eV": {"r²SCAN": -3.47, "HSE06": -3.49, "PBEsol": -3.47}, "initial-state_part_in_r²SCAN_eV": -2.36, "final-state_part_in_r²SCAN_eV": -1.11}], "in_r²SCAN": {"bader_charge_without_and_with_the_hole_e": [-0.79, -0.01], "species'_gain_of_bader_electrons_with_the_hole": 0.13, "range_of_the_like_atoms'_initial-state_shifts_from_this_one_eV": [0.0, 0.11], "correction_for_the_hole's_images_already_included_eV": 2.41}}, {"line": "N 1s", "atom": "N3", "which_is": "surface N bonded to 2 H and Si, and to Si of the species", "atoms_like_it_with_itself": 1, "bond_lengths_ang": {"H": [1.02, 1.05], "Si": [1.8], "species Si": [1.93]}, "hydrogen_bonds": ["donated to N, 1.80 Å from the H"], "height_over_the_clean_face's_outermost_heavy_atom_ang": 0.0, "binding_energy_eV": {"r²SCAN": 402.98, "HSE06": 403.02, "PBEsol": 402.94}, "shifts": [{"from": "the substrate's own line", "eV": {"r²SCAN": 2.56, "HSE06": 2.58, "PBEsol": 2.39}, "initial-state_part_in_r²SCAN_eV": 2.05, "final-state_part_in_r²SCAN_eV": 0.51}], "in_r²SCAN": {"bader_charge_without_and_with_the_hole_e": [-1.77, -1.54], "correction_for_the_hole's_images_already_included_eV": 2.16}}], "agreement_of_the_functionals": {"shifts_whose_sign_they_agree_on": 4, "shifts_whose_sign_they_disagree_on": 0, "their_mean_span": "0.11 eV, or 4% of the shifts' mean size"}, "clean_face's_top_atoms'_binding_energies_in_r²SCAN_eV": ["N bonded to 2 H and Si, 0.0 Å deep: 402.16", "Si bonded to 4 N, 1.4 Å deep: 104.83", "N bonded to H and 2 Si, 1.5 Å deep: 400.95", "N bonded to 3 Si, 1.2 Å deep: 400.59", "Si bonded to 4 N, 2.9 Å deep: 104.71", "N bonded to 3 Si, 2.9 Å deep: 400.64"], "structure": {"about": "In Å, with z along the outward normal. The atoms with lines are numbered, and the rest of the species and the slab's nearest atoms follow.", "cell_ang": [[13.158, 0.0, 0.0], [-6.579, 11.395, 0.0], [0.0, 0.0, 21.0]], "atoms": ["Si1 0.00 0.00 0.00", "Cl2 0.84 1.81 0.85", "N3 -0.36 0.90 -1.67", "Cl -2.06 0.20 0.70", "H -0.94 1.71 -1.46", "H 0.55 1.30 -1.99", "Si -0.99 0.03 -3.12", "H -4.17 0.87 -0.79", "H -2.67 -1.97 -0.80", "H 1.28 -1.99 -1.34", "N 1.56 2.27 -3.13", "N -0.26 -1.50 -3.13", "N -2.66 -0.17 -2.93", "H 1.29 3.05 -2.52", "N -0.44 0.84 -4.53", "H -2.42 3.04 -2.30", "H -0.64 -2.13 -2.42", "N -2.68 2.56 -3.15", "H 3.66 1.71 -0.78", "Si 0.57 2.25 -4.54", "H 2.30 4.53 -0.82"]}, "run_times": ["the ground state of a slab in VASP, in PBEsol and then r²SCAN and then HSE06, with its answer to a field (162 atoms): 1,576 s on 16 vCPUs (AMD EPYC).", "a core hole of a slab in VASP, in PBEsol and then r²SCAN and then HSE06, 3 runs (162 atoms): 724 to 825 s each on 16 vCPUs (AMD EPYC, Intel Xeon)."]}